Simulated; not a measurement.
{"formula": "NaNiO2", "space_group": "C2/m", "property": "the elastic constants, and the bulk, shear and Young's moduli", "method": {"name": "small strains, starting from the crystal as relaxed in r²SCAN+D4", "program": "our DFT code", "run_in": "r²SCAN+D4", "as_run": ["Our DFT code strained the relaxed crystal, in r²SCAN+D4."], "by_quantity": ["bulk modulus: r²SCAN+D4, Hill's mean"], "in_general": "The cell is strained slightly along each independent direction, its atoms are relaxed, and the elastic constants are read from the stresses, in the ground state's own method and magnetic order. The moduli are Hill's means for a dense polycrystal at 0 K. They say how a perfect crystal gives at first, and nothing of when it yields or breaks. Our DFT code, VASP or ABINIT gives the forces and stresses, and our own scripts fit the constants to them. Outside our DFT code they also relax the atoms, and they correct VASP's stress for its cutoff."}, "notes": ["Our DFT code strained the relaxed crystal, in r²SCAN+D4."], "values": {"bulk_modulus_in_GPa": 133, "shear_modulus_in_GPa": 83, "Young's_modulus_in_GPa": 205}, "structure": {"cell": {"a": 5.32, "b": 2.818, "c": 5.532, "beta": 110.84}, "sites": [["Na", "2a", 0, 0, 0], ["Ni", "2d", 0, 0.5, 0.5], ["O", "4i", 0.2138, 0, 0.6971]], "relaxed_in": "r²SCAN+D4", "starting_structure": "a measured one from the Crystallography Open Database"}, "notes_on_the_results": {"notes": ["Elastic constants in GPa (atoms relaxed under strains of about 1%, x along a and y in the plane of a and b): C₁₁ = 223, C₁₂ = 85.1, C₁₃ = 64.2, C₂₂ = 345, C₂₃ = 74.5, C₃₃ = 218, C₄₄ = 74.8, C₅₅ = 75.7, C₆₆ = 89.6, C₁₅ = 1.7, C₂₅ = 22.0, C₃₅ = 11.1, C₄₆ = 22.8.", "A polycrystal, by Hill's mean: bulk modulus 133 GPa, shear modulus 82.6 GPa, Young's modulus 205 GPa, Poisson's ratio 0.24.", "A scan of these strained cells with the program dftd4 found no sharp step in D4."]}, "run_times": {"this_calculation": ["Our DFT code, r²SCAN+D4 relaxation in a fixed cell for the elastic constants, 9 runs (4 atoms, 26×26×26 k-mesh, spin-polarised): from 73 s (1 step) to 16 min (4 steps) on 16 vCPUs, summing to 64 min.", "dftd4, D4 dispersion coefficients under strain (4 atoms): 2 s on 4 vCPUs (AMD EPYC).", "Together these used 17 vCPU-hours."]}}